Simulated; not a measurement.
{"formula": "La3Rh7Sb4", "space_group": "C2/m", "property": "relaxed structure and formation energy", "method": {"name": "r²SCAN", "program": "dft", "known_error": "On compounds other than oxides and halides in our tests, it missed measured formation enthalpies by 0.06 eV per atom and volumes by 1.6% on average. Its competing phases and elements may have used any of our builds. Put on one zero, their energies agreed within 0.13 meV per atom in nine of ten, but about one magnetic run in fifty ended in another state."}, "notes": ["DFT took every step of the relaxation. No distortion of lower symmetry was looked for, except any that an order of spins or orbitals brings, so the crystal may be unstable against one.", "The values with spin–orbit coupling rest on a further run, with no atom moved. All the others leave it out.", "The hull is built from a list of measured and predicted phases of these elements, in the same method. Most of those were relaxed by a learned potential and then loosely by DFT, which in a few left the potential's cell as it was.", "In our tests the cohesive energies of 22 transition metals missed by 0.4 eV per atom on average, and a compound carries its elements' errors in proportion.", "The states at the Fermi level are averaged over about 0.1 eV.", "A label such as La1 counts that element's sites, in the structure's order.", "The formation energy is relative to double hcp La, fcc Rh and rhombohedral Sb.", "Our list of phases has no other structure of this formula, so none was compared."], "caution": "Some of these results are doubtful; see the notes after them.", "structure": {"cell": {"a": 16.384, "b": 4.359, "c": 9.752, "beta": 125.3}, "sites": [["La", "2a", 0, 0, 0], ["La", "4i", 0.336, 0, 0.3251], ["Rh", "2c", 0, 0, 0.5], ["Rh", "4i", 0.1309, 0, 0.8613], ["Rh", "4i", 0.3021, 0, 0.6599], ["Rh", "4i", 0.4982, 0, 0.719], ["Sb", "4i", 0.1181, 0, 0.3892], ["Sb", "4i", 0.3261, 0, 0.9586]], "relaxed_in": "r²SCAN", "before_relaxation": {"source": "a calculated one from the Alexandria database", "space_group": "C2/m", "cell": {"a": 16.469, "b": 4.386, "c": 9.767, "beta": 125.2}, "sites": [["La", "2a", 0, 0, 0], ["La", "4i", 0.3355, 0, 0.325], ["Rh", "2c", 0, 0, 0.5], ["Rh", "4i", 0.1316, 0, 0.8616], ["Rh", "4i", 0.3021, 0, 0.6606], ["Rh", "4i", 0.4978, 0, 0.7201], ["Sb", "4i", 0.1183, 0, 0.3892], ["Sb", "4i", 0.3262, 0, 0.9587]]}}, "values": {"formation_energy_eV_per_atom": -0.821, "energy_above_hull_meV_per_atom": 27, "cohesive_energy_eV_per_atom": 5.11, "band_gap_eV": 0.0, "states_at_fermi_level_per_eV_per_atom": 0.53, "unenhanced_sommerfeld_coefficient_mJ_per_K2_per_mol_of_atoms": 1.24, "density_g_per_cm3": 9.49, "volume_Å3_per_atom": 20.3, "magnetic_order": "none", "formation_energy_with_spin_orbit_eV_per_atom": -0.818, "band_gap_with_spin_orbit_eV": 0.0, "states_at_fermi_level_with_spin_orbit_per_eV_per_atom": 0.53, "dimensions_of_bonding": 3, "is_polar": false, "nearest_neighbours_Å": {"Rh–Sb": 2.62, "La–Rh": 2.99, "La–Sb": 3.11}, "neighbours": {"La1": "6 Sb (2 at 3.11 and 4 at 3.42 Å) and 10 Rh (2 at 3.13, 4 at 3.49 and 4 at 3.72 Å)", "La2": "9 Rh (8 at 2.99 to 3.21 and 1 at 3.61 Å) and 5 Sb (2 at 3.26, 2 at 3.31 and 1 at 3.48 Å) [1 more Sb at 3.96 Å]", "Rh1": "2 Sb at 2.71 Å, 6 Rh (2 at 2.88 and 4 at 3.06 Å) and 4 La at 3.10 Å", "Rh2": "3 Sb (2 at 2.63 and 1 at 2.76 Å), 3 Rh (2 at 2.81 and 1 at 2.88 Å) and 3 La (2 at 3.08 and 1 at 3.13 Å)", "Rh3": "4 Sb (1 at 2.62, 1 at 2.70 and 2 at 2.72 Å), 1 Rh at 2.92 Å and 5 La (2 at 3.21, 1 at 3.61 and 2 at 3.72 Å) [2 more Rh at 3.35 Å]", "Rh4": "3 Sb (2 at 2.68 and 1 at 2.78 Å), 5 Rh (2 at 2.81, 1 at 2.92 and 2 at 3.06 Å) and 4 La (1 at 2.99, 1 at 3.17 and 2 at 3.49 Å)", "Sb1": "6 Rh at 2.62 to 2.72 Å and 3 La (1 at 3.11 and 2 at 3.26 Å)", "Sb2": "5 Rh at 2.63 to 2.78 Å and 5 La (2 at 3.31, 2 at 3.42 and 1 at 3.48 Å)"}, "shortest_distances_of_other_pairs_Å": {"Sb–Sb": 3.74}, "lowest_mixture_of_other_formulas": [{"formula": "LaRh3Sb2", "space_group": "C2/m", "share_of_atoms": 0.714, "formation_energy_eV_per_atom": -0.821, "structure_is_from": "Alexandria"}, {"formula": "LaRh2", "space_group": "Fd-3m", "share_of_atoms": 0.143, "formation_energy_eV_per_atom": -0.731, "structure_is_from": "the Materials Project"}, {"formula": "LaRhSb", "space_group": "Pnma", "share_of_atoms": 0.143, "formation_energy_eV_per_atom": -1.1, "structure_is_from": "the Materials Project"}], "energy_above_that_mixture_meV_per_atom": 27}, "notes_on_the_results": {"notes": ["Started from a learned potential's guess instead, DFT relaxes the crystal into another form, which isn't clearly lower.", "No lower state came from starting with parallel or opposed spins."]}, "run_times": {"relaxation_and_ground_state": ["The learned potential PET-MAD, first guess at the structure, which DFT may not use (14 atoms): 17 s on 4 vCPUs (AMD EPYC).", "r²SCAN single point, 5 runs (14 atoms): from 39 s (135 k-points, light settings) to 46 s (40 k-points, spin-polarised) on 4 vCPUs (Intel Xeon), summing to 3.5 min.", "r²SCAN single point, 19 runs: from 12 s (14 atoms, 135 k-points, spin-polarised, light settings) to 61 s (28 atoms, 72 k-points, spin-polarised, light settings) on 16 vCPUs, summing to 8.1 min.", "r²SCAN relaxation, 3 runs (14 atoms): from 13 s (48 k-points, 5 steps) to 41 s (135 k-points, 5 steps) on 16 vCPUs (Intel Xeon), summing to 84 s.", "r²SCAN single point with band energies (14 atoms, 160 k-points, bands at 214 k-points): 53 s on 16 vCPUs (Intel Xeon).", "r²SCAN single point with density of states (14 atoms, 81 k-points, 648-point k-mesh for the density of states): 27 s on 16 vCPUs (Intel Xeon).", "r²SCAN+SOC single point with density of states (14 atoms, 81 k-points, 648-point k-mesh for the density of states): 49 s on 16 vCPUs (AMD EPYC).", "Together these used 3.4 vCPU-hours."]}}